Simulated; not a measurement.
{"formula": "Ca4SeS3", "space_group": "P4/mmm", "property": "band gap", "method": {"name": "HSE06, without phonons or spin–orbit coupling, but for the values that name the coupling", "program": "dft", "known_error": "In our tests on 150 semiconductors to which it gave 1 to 4 eV, HSE06 missed the measured gap by 0.3 eV on average, and was up to about 1 eV too narrow in ionic ones."}, "notes": ["In our tests on 16 gaps under 4 eV, HSE06 with the coupling was 0.2 eV narrower than measured on average, and it can be 1 eV narrower in an ionic crystal."], "structure": {"cell": {"a": 4.073, "c": 11.509}, "sites": [["Ca", "1a", 0, 0, 0], ["Ca", "1b", 0, 0, 0.5], ["Ca", "2h", 0.5, 0.5, 0.2552], ["Se", "1c", 0.5, 0.5, 0], ["S", "1d", 0.5, 0.5, 0.5], ["S", "2g", 0, 0, 0.2524]], "relaxed_in": "r²SCAN", "starting_structure": "a calculated one from the Open Quantum Materials Database"}, "values": {"band_gap_eV": 3.24, "gap_type": "direct", "valence_top_at": "Γ", "conduction_bottom_at": "Γ", "least_direct_gap_eV": 3.24, "band_gap_with_spin_orbit_eV": 3.16}, "ground_state": {"method": "r²SCAN", "program": "dft", "energy_above_hull_meV_per_atom": 10, "band_gap_eV": 2.67, "magnetic_order": "none"}, "notes_on_the_results": {"notes": ["The gap with spin–orbit coupling is HSE06's, less the 0.08 eV that the coupling takes from the gap in r²SCAN on this structure."]}, "run_times": {"this_property": ["HSE06 single point with band energies (8 atoms, 50 k-points, bands at 3 k-points): 15 s on 16 vCPUs (AMD EPYC).", "r²SCAN+SOC single point with band energies (8 atoms, 50 k-points, with a search for the band edges over many further k-points): 10 s on 16 vCPUs (AMD EPYC).", "Together these used 6.7 vCPU-minutes.", "Of these, the runs added for a study of the band edges with spin–orbit coupling (methods run: r²SCAN+SOC) used 2.7 vCPU-minutes.", "A calculation may also rest on runs that weren't added for it."]}}